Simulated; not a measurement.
{"formula": "FrMoCl6", "space_group": "C2/c", "property": "relaxed structure and formation energy", "method": {"name": "r²SCAN+U+rVV10 (U = 2.7 eV on Mo)", "program": "dft", "known_error": "On oxides and halides with a U in our tests, it missed measured formation enthalpies by 0.03 eV per atom and volumes by 2% on average."}, "notes": ["A learned potential took the relaxation's first steps, and DFT finished it. No distortion of lower symmetry was looked for, except any that an order of spins or orbitals brings, so the crystal may be unstable against one.", "The values with spin–orbit coupling rest on a further run, with no atom moved and the spins started along c. All the others leave it out.", "The hull is built from a list of measured and predicted phases of these elements, in the same method. Most of those were relaxed by a learned potential and then loosely by DFT, which in a few left the potential's cell as it was.", "The energies of the metals with a U, and of O₂, F₂ and Cl₂, each have a shift that is fitted to measured formation enthalpies.", "A label such as Cl1 counts that element's sites, in the structure's order.", "The formation energy is relative to bcc Fr (a calculated form, as the solid has never been made), Mo's fitted energy and Cl₂'s fitted energy.", "Our list of phases has no other structure of this formula, so none was compared.", "Nearly all the compounds of Fr from which the hull is built are copies of like elements' compounds, so a missing competing phase is likelier than usual.", "Francium has no stable isotope, so this crystal is radioactive.", "r²SCAN+U+rVV10 can choose the wrong magnetic order, or give one to a crystal that really has none."], "caution": "Some of these results are doubtful; see the notes after them.", "values": {"formation_energy_eV_per_atom": -1.305, "energy_above_hull_meV_per_atom": 3, "band_gap_eV": 0.78, "gap_is_direct": false, "least_direct_gap_eV": 0.83, "density_g_per_cm3": 3.88, "volume_Å3_per_atom": 28.41, "magnetic_order": "ferromagnetic", "kind_of_order_is_decided_in_this_method": false, "net_moment_μB_per_formula_unit": 1.0, "formation_energy_with_spin_orbit_eV_per_atom": -1.306, "band_gap_with_spin_orbit_eV": 0.77, "dimensions_of_bonding": 3, "is_polar": false, "nearest_neighbours_Å": {"Mo–Cl": 2.34, "Fr–Cl": 3.57}, "neighbours": {"Fr": "12 Cl at 3.57 to 3.70 Å [FrCl₁₂ anticuboctahedron]", "Mo": "6 Cl (4 at 2.34 and 2 at 2.36 Å) [MoCl₆ octahedron]", "Cl1": "1 Mo at 2.34 Å and 2 Fr at 3.66 Å", "Cl2": "1 Mo at 2.34 Å and 2 Fr at 3.64 and 3.70 Å", "Cl3": "1 Mo at 2.36 Å and 2 Fr at 3.57 and 3.60 Å"}, "lowest_mixture_of_other_formulas": [{"formula": "Fr2MoCl6", "space_group": "Fm-3m", "share_of_atoms": 0.5, "formation_energy_eV_per_atom": -1.724, "structure_is_by_analogy": true}, {"formula": "MoCl5", "space_group": "P-1", "share_of_atoms": 0.417, "formation_energy_eV_per_atom": -0.9, "structure_is_from": "the Materials Project"}, {"formula": "FrCl5", "space_group": "C2/m", "share_of_atoms": 0.083, "formation_energy_eV_per_atom": -0.857, "structure_is_by_analogy": true}], "energy_above_that_mixture_meV_per_atom": 3}, "structure": {"cell": {"a": 12.064, "b": 6.24, "c": 12.328, "beta": 101.55}, "sites": [["Fr", "4e", 0, 0.1095, 0.25], ["Mo", "4c", 0.25, 0.25, 0], ["Cl", "8f", 0.0806, 0.3906, 0.9001], ["Cl", "8f", 0.155, 0.0579, 0.5398], ["Cl", "8f", 0.2148, 0.4167, 0.1612]], "relaxed_in": "r²SCAN+U+rVV10 (U = 2.7 eV on Mo)", "before_relaxation": {"source": "a guess, made by putting other elements into another crystal's structure, with its cell estimated from like compounds, by learned potentials and a fit to DFT's volumes", "space_group": "C2/c", "cell": {"a": 12.131, "b": 6.422, "c": 12.349, "beta": 102.22}, "sites": [["Fr", "4e", 0, 0.1106, 0.25], ["Mo", "4c", 0.25, 0.25, 0], ["Cl", "8f", 0.08, 0.3902, 0.8984], ["Cl", "8f", 0.1526, 0.0496, 0.5367], ["Cl", "8f", 0.2167, 0.4093, 0.162]]}}, "notes_on_the_results": {"notes": ["Another state ties with parallel spins, which are shown by convention.", "The relaxed crystal is itself among the listed phases, one built by analogy with a form of CsWCl₆.", "The magnetic order is undecided, since the lowest states are too close to rank with confidence.", "The gap depends on the order: in r²SCAN+U+rVV10 and on the same k-points, another state, with opposed spins and no net moment, has a gap that is 0.11 eV wider.", "Occupations of the d shells' natural orbitals, out of 1 for each spin, with U = 2.7 eV on Mo: Mo, majority 0.98, 0.49, 0.47, 0.38, 0.37 and minority 0.45 × 2, 0.29, 0.28, 0.22.", "The electrons with a U may settle in several states, and this is the lowest that a search found in this cell.", "The band gap is indirect, from the zone-boundary point k = (1, 0, 0) to Γ. Both edges of the gap belong to the majority spin. The least direct gap within one spin lies at the zone-boundary point k = (1, 0, 0). Here k is in the reciprocal axes of the conventional cell.", "The gap in r²SCAN+U+rVV10 may be too narrow, but a U on Mo or W can also open a gap in a crystal that is really a metal."]}, "run_times": {"relaxation_and_ground_state": ["The learned potential PET-MAD, first guess at the structure, which DFT may not use (16 atoms): 11 s on 4 vCPUs (AMD EPYC).", "r²SCAN+U+rVV10 single point, 16 runs (spin-polarised): from 63 s (16 atoms, 24 k-points, light settings) to 14 min (32 atoms, 48 k-points) on 16 vCPUs, summing to 79 min.", "r²SCAN+U+rVV10 single point, 3 runs (16 atoms, light settings): from 56 s to 3.0 min (both of those: 15 k-points, spin-polarised) on 4 vCPUs (Intel Xeon), summing to 6.0 min.", "r²SCAN+U+rVV10 single point (32 atoms, 48 k-points, spin-polarised): 15 min on 32 vCPUs (Intel Xeon).", "r²SCAN+U+rVV10 search for the lowest filling of the orbitals, 2 runs (16 atoms, 9 k-points, spin-polarised, light settings): 3.3 to 22 min each on 4 vCPUs (Intel Xeon).", "r²SCAN+U+rVV10 relaxation (16 atoms, 50 k-points, spin-polarised, 9 steps): 9.5 min on 16 vCPUs (Intel Xeon).", "r²SCAN+U+rVV10 relaxation (32 atoms, 25 k-points, spin-polarised, 2 steps): 11 min on 32 vCPUs (Intel Xeon).", "r²SCAN+U+rVV10 relaxation, with its SCF unconverged (32 atoms, 25 k-points, spin-polarised): 7.2 min on 16 vCPUs (AMD EPYC).", "r²SCAN+U+rVV10 single point with band energies, 3 runs (16 atoms, spin-polarised): from 45 s (96 k-points, bands at 10 k-points) to 1.9 min (96 k-points, bands at 102 k-points) on 16 vCPUs, summing to 3.5 min.", "r²SCAN+U+rVV10+SOC single point with band energies (16 atoms, 24 k-points, bands at 12 k-points): 5.3 min on 16 vCPUs (Intel Xeon).", "Together these used 44 vCPU-hours."]}}